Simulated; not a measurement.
{"series": "Loss of OH from Si(OH)ₙMe₄₋ₙ as a radical, in the gas", "what_changes": "the number of OH ligands, n", "about": "These values are gathered from the members' own records, and the series may have further members that aren't given here. A pair of members is compared in the methods that have both. The methods disagree on it if two put it in opposite orders, each by more than any stated margin, and it's otherwise too close to tell if one is within that margin. Signs are counted likewise. A percentage is null where the mean size is within the margin. Agreement between methods doesn't show that they're right.", "quantities": [{"quantity": "the reaction's enthalpy at 298 K, in kJ/mol", "methods_and_checks": ["Single points, in Gaussian bases, on PBE0-D3(BJ) structures, with shared vibrational and spin–orbit terms. CCSD(T) is in a triple-zeta basis, with MP2's correction to quadruple zeta. A member may never have been made. The check that follows covers only the members that are marked as within it. On 36 measured main-group bond enthalpies (nearly all to H, halogens or alkyls, and none of them to Ga or In), ωB97M-V is off by a mean of 10 kJ/mol (3.1%), and passes the marks that were set beforehand."], "members": [{"member": "SiMe3(OH)", "ωB97M-V": 550.5, "PBE0-D3(BJ)": 521.0, "r²SCAN-D4": 522.1, "ωB97M(2)": 549.1, "CCSD(T)": 545.2}, {"member": "SiMe2(OH)2", "ωB97M-V": 565.3, "PBE0-D3(BJ)": 536.4, "r²SCAN-D4": 537.0, "ωB97M(2)": 564.4, "CCSD(T)": 561.9}, {"member": "SiMe(OH)3", "ωB97M-V": 570.9, "PBE0-D3(BJ)": 542.9, "r²SCAN-D4": 542.7, "ωB97M(2)": 569.8, "CCSD(T)": 569.5}, {"member": "Si(OH)4", "ωB97M-V": 577.0, "PBE0-D3(BJ)": 549.4, "r²SCAN-D4": 547.7, "ωB97M(2)": 575.4, "CCSD(T)": 576.9}], "agreement": {"margin": 4.0, "all methods": {"on_each_member's_sign": {"agree": 4, "disagree": 0}, "on_each_pair's_order": {"agree": 6, "disagree": 0}}, "PBE0-D3(BJ) against ωB97M-V": {"on_each_member's_sign": {"agree": 4, "disagree": 0}, "on_each_pair's_order": {"agree": 6, "disagree": 0}, "mean_difference": -28.5, "mean_absolute_difference_as_percent_of_the_mean_size": 5.0, "mean_absolute_difference_in_changes_between_members_as_percent_of_their_mean_size": 7.8}, "r²SCAN-D4 against ωB97M-V": {"on_each_member's_sign": {"agree": 4, "disagree": 0}, "on_each_pair's_order": {"agree": 6, "disagree": 0}, "mean_difference": -28.5, "mean_absolute_difference_as_percent_of_the_mean_size": 5.0, "mean_absolute_difference_in_changes_between_members_as_percent_of_their_mean_size": 4.0}, "ωB97M(2) against ωB97M-V": {"on_each_member's_sign": {"agree": 4, "disagree": 0}, "on_each_pair's_order": {"agree": 6, "disagree": 0}, "mean_difference": -1.25, "mean_absolute_difference_as_percent_of_the_mean_size": 0.2, "mean_absolute_difference_in_changes_between_members_as_percent_of_their_mean_size": 2.8}, "CCSD(T) against ωB97M-V": {"on_each_member's_sign": {"agree": 4, "disagree": 0}, "on_each_pair's_order": {"agree": 6, "disagree": 0}, "mean_difference": -2.55, "mean_absolute_difference_as_percent_of_the_mean_size": 0.5, "mean_absolute_difference_in_changes_between_members_as_percent_of_their_mean_size": 20.7}}}, {"quantity": "the length of the bond that breaks, in Å", "methods_and_checks": ["Relaxed in PBE0-D3(BJ), in the DFT code. On 33 measured gas-phase bond lengths, PBE0-D3(BJ) is off by a mean of 0.009 Å (0.5%), and passes the marks that were set beforehand."], "members": [{"member": "SiMe3(OH)", "PBE0-D3(BJ)": 1.661}, {"member": "SiMe2(OH)2", "PBE0-D3(BJ)": 1.653}, {"member": "SiMe(OH)3", "PBE0-D3(BJ)": 1.648}, {"member": "Si(OH)4", "PBE0-D3(BJ)": 1.631}]}]}